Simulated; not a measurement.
{"film": "amorphous In–Ga oxide (In:Ga = 3:1)", "defect": "one added O", "series": "Added O atoms in amorphous In–Ga oxide (In:Ga = 3:1), from site to site", "method": "Plane-wave PAW DFT in our DFT code, at the one k-point (¼, ¼, ¼) and at the film's own fixed lattice. r²SCAN found the structures, with the middle of a smooth cutoff at 330 eV in the searches and then at 540 eV. HSE06, DD-PBE0 and HISS are single points at those structures, at 510 eV. DD-PBE0 has 1/ε∞ = 0.255 of exact exchange, by the film's calculated ε∞, and HISS is a double range-separated hybrid. An even number of electrons was relaxed without spin, and then tested for a lower magnetic state in r²SCAN, but in the hybrids only at a peroxide's saddles with a narrow gap. \"HSE06, relaxed\" is no single point, but has each structure converged again in HSE06. At each charge DFT relaxed starting structures about the site. Where a first round of those gave a form of the wanted sort, with an even number of electrons, a learned potential proposed more. The lowest form of that sort was taken, which needn't be the lowest in the cell. Where hops were searched, it then settled, step by step, into any lower minimum that it reaches with its charge kept, either over less than 0.2 eV or, if that minimum is no hop away, by a way no higher than its lowest hop. The film wasn't annealed about it. At −2 the added O is an oxide ion like the rest, and is taken to be the one that is left over when all O are matched to the perfect film's sites by the least movement. At 0 two O are bonded, as a peroxide. The first starts lay within about 3.5 Å of the chosen O, and were followed wherever they relaxed to. The charge −1, which has one hole within 4.2 Å of the added O, was searched from their forms. A single hole counts as trapped if two atoms have at least 0.45 of its spin in r²SCAN, by Hirshfeld's moments. r²SCAN tends to spread a hole, and to distort the film too little about it. It may find none where a hybrid would, and the hybrids' single points may bind one too weakly. That, or a missed form, would make the correlation energy U too low. So a hole was also relaxed in HSE06 directly, with the metals pushed back from one O near the defect, and the spin set there. It began from r²SCAN's lowest minimum, or from the form with no hole, and r²SCAN's starts may include its result. In \"HSE06, relaxed\", levels and comparisons between sites take the lower of the two forms, unless that hole went over 4.2 Å away. Where it's over 0.1 eV the lower, those comparisons leave out the other methods' values that involve this charge, as a film's means always do. They leave out those values in every method where HSE06's hole didn't stay at the defect, and r²SCAN's lies over 0.2 eV above one that spread or went elsewhere. A formation energy has the Fermi level at the same method's conduction edge, counts O from ½O₂ at rest, and has Kumagai and Oba's correction for a charge's images. A level (q/q′) is the Fermi level at which those charges' lowest forms tie. Unless they say otherwise, levels are counted from the same method's conduction edge in the perfect cell, with its atoms at rest, so a positive one is in the band. The valence edge is that cell's highest filled level, and a level under it means that the holes would rather be in the band. Two charges' forms may lie at different places, and what is calculated from both then includes the energy of that move. The edges are from a 2×2×2 mesh through Γ. Electrons that spread over more than a quarter of the atoms are the band's, and give no value. Atoms' charges and spins, lengths and harmonic wavenumbers are r²SCAN's, the last with all but the defect's own atoms held. A free energy adds the ideal gases, those atoms' modes and an O₂'s spin states, less the chosen O's three modes for each O of the film that those atoms include or replace, and no other change in the film's vibrations or edges. To see whether the glass itself had relaxed, each of r²SCAN's forms was undone and relaxed, which can miss a gain. A form one hop away wasn't, and may include one. It's the end of a hop that was recorded, and others may end lower. In, Ga and Zn count as bonded to O, F or N within 2.65, 2.35 and 2.5 Å, and to Cl within 0.35 more. Two anions are bonded within 2.1 Å, or 2.3 with Cl. A metal's count of O leaves out an added O₂. Its bond to O is broken or made if it passes that length by 0.15 Å on both sides. Coordinates are in Å from the middle of the defect's anions, or from the O that has most of a lone hole, as are a form's distances to the chosen site and to other forms. The film's change leaves out any atom that is added or taken out, with its bonds.", "film's_making": "The film is modelled by 8 cubic, periodic and stoichiometric cells of 180 atoms, with no surface and no hydrogen of their own. A learned potential cooled each from a melt, at 10 K/ps from 1,900 to 700 K, at no pressure. r²SCAN relaxed the cells to zero pressure, though a cube keeps a shear stress of about 1 GPa, and aged them: it put a vacancy (neutral, and +2) or a proton at each O, or a hydride beside each metal atom, relaxed, undid that and relaxed again, and kept any form that was over 0.04 eV lower with no O–O or metal–metal bond. A wider search can still find lower ones. A sputtered or ALD film isn't made so, and its structure may differ.", "known_errors": "At 30 sites of ten such defects in three compositions, r²SCAN's search was repeated with up to twice the starts and other random shakes. Of their 55 forms, 51 kept their energy within 0.05 eV. The other four differed by 0.3 to 0.5 eV (20 to 35% of r²SCAN's mean gap), two each way, so a search can miss a lower form. In cells four times as large, relaxed again in r²SCAN at the lower cutoff and with no new search, 55 formation energies moved by 0.13 eV, and 39 levels by 0.12 (root mean squares; both about 9% of that gap). Those of charged added O, of two holes and of two trapped electrons moved by up to 0.5. At the same structures, 16 r²SCAN levels differed in VASP by 0.04 eV, and 47 formation energies by 0.08 (root mean squares; 3 and 6% of that gap). From each method's conduction edge, 27 two-electron levels of added O, and of N, F or Cl in an O's place, lay on average 0.60 eV higher in r²SCAN than in the RPA with G₀W₀'s edge, and 0.42 higher in HSE06 (20 and 14% of G₀W₀'s gap). DD-PBE0's and HISS's differed from the RPA's by 2 and 4% of it (root mean squares).", "lab_check": "No energy or level of this defect in an amorphous film was compared with a measurement, so those and their trends with composition are unchecked. We found no sound measured energy of a peroxide of In, Ga or Zn. In crystals, the enthalpies of making Li₂O₂, SrO₂ and BaO₂ from their metals' oxides and O₂ were compared with measured ones, at 298 K and with r²SCAN's harmonic modes. HSE06's were too high by 0.29 eV for each added O (a root mean square; 49% of their size), which misses our bar of 0.2 eV, DD-PBE0's by 49%, HISS's by 41% and r²SCAN's by 27%. HSE06's changes between metals were off by 17% of the measured changes, within our bar of 50%. HSE06's gap of amorphous InGaZnO₄ is 21% under measured ones, and DD-PBE0's and HISS's are 8 to 9% over.", "cell": {"atoms": "In54 Ga18 O108", "side_Å": 13.27, "film's_density_g/cm³": 6.51}, "site": "cell 1, site 148, an O that was chosen at random, apart from its cell's others", "cell's_gap_eV": {"r²SCAN": 1.26, "HSE06": 2.26, "DD-PBE0": 3.0, "HISS": 3.22, "HSE06, relaxed": 2.33}, "calculated_static_permittivity_in_the_correction": 15.0, "charges": [{"charge": "0", "starting_structures": "48", "it_is": "a peroxide ion", "bonds": ["O–O at 1.457 Å"], "its_anions": [{"atom": "O", "its_metals_(and_how_many_O_each_has)": "In at 2.20 Å (5 O), In at 2.24 Å (6 O)", "Bader_charge_e": -0.64}, {"atom": "O", "its_metals_(and_how_many_O_each_has)": "Ga at 1.89 Å (5 O), In at 2.14 Å (5 O)", "Bader_charge_e": -0.75}], "from_the_chosen_site_Å": 3.11, "film's_change": {"furthest_move": "O by 0.37 Å"}, "atoms_within_3.5_Å_xyz": "O 0.38 0.30 0.55; O -0.38 -0.30 -0.55; In 0.94 2.08 -0.61; Ga 0.19 -1.65 -1.74; In -2.51 -0.42 -0.67; In 2.27 -0.75 1.12; O 1.43 -2.27 -0.15; O -2.38 1.49 0.30; O 2.93 0.78 -0.23; Ga -1.60 2.05 1.84; O -0.32 1.25 2.92; O -1.65 -1.51 -2.31; O 1.21 -0.65 -2.91; O -0.35 3.16 0.71; O 0.55 1.96 -2.57; Ga 0.52 -3.16 1.26", "its_own_atoms'_wavenumbers_cm⁻¹": [940, 581, 393, 351, 301, 168], "formation_energy_eV": {"r²SCAN": 0.61, "HSE06": 0.71, "DD-PBE0": 0.7, "HISS": 0.53, "HSE06, relaxed": 0.69}, "to_add_for_a_free_energy_eV": {"against": "0.2 bar of O₂"}}, {"charge": "−1", "starting_structures": "8", "its_anions": [{"atom": "O", "its_metals_(and_how_many_O_each_has)": "In at 2.14 Å (5 O), In at 2.15 Å (6 O), In at 2.41 Å (6 O)", "Bader_charge_e": -0.89, "spin": 0.64}], "atoms_with_at_least_0.1_of_the_hole's_spin": [{"atom": "O", "its_metals_(and_how_many_O_each_has)": "In at 2.14 Å (5 O), In at 2.15 Å (6 O), In at 2.41 Å (6 O)", "Bader_charge_e": -0.89, "spin": 0.64, "is_the_defect's_own_atom": true}, {"atom": "O", "its_metals_(and_how_many_O_each_has)": "In at 2.01 Å (4 O), In at 2.14 Å (6 O), In at 2.17 Å (6 O)", "Bader_charge_e": -1.16, "spin": 0.2, "from_the_first_Å": 2.35, "is_the_defect's_own_atom": false}, {"atom": "O", "its_metals_(and_how_many_O_each_has)": "Ga at 1.88 Å (5 O), In at 2.10 Å (5 O), In at 2.12 Å (6 O)", "Bader_charge_e": -1.24, "spin": 0.1, "from_the_first_Å": 2.54, "is_the_defect's_own_atom": false}], "from_the_chosen_site_Å": 5.24, "film's_change": {"furthest_move": "In by 0.88 Å", "move_over_0.5_Å": "2 In and 2 O", "bonds_broken": "4 In–O", "bonds_made": "3 In–O"}, "atoms_within_3.5_Å_xyz": "O 0.00 0.00 0.00; In -1.53 0.30 -1.47; In 0.79 -1.98 0.24; O 1.89 -0.78 -1.15; In 2.23 0.88 0.21; O -1.75 -0.13 1.83; O -1.97 1.97 -0.23; O 1.05 -1.11 2.35; O 1.20 2.36 -0.93; In -0.19 2.85 0.50; O -1.89 -1.77 -1.36; In -0.09 0.64 2.91; O 1.52 1.76 1.99; Ga -3.15 0.77 0.95", "formation_energy_eV": {"r²SCAN": 0.24, "HSE06": 0.41, "DD-PBE0": 0.07, "HISS": -0.2, "HSE06, relaxed": 0.35}, "of_which_the_images'_correction_in_r²SCAN_eV": 0.1, "the_hole_as_it_relaxed_in_HSE06_directly,_with_that_method's_lengths_and_spins": {"its_anions": [{"atom": "O", "its_metals_(and_how_many_O_each_has)": "In at 2.13 Å (6 O), In at 2.13 Å (5 O), In at 2.41 Å (6 O)", "spin": 0.7}], "atoms_with_at_least_0.1_of_the_hole's_spin": [{"atom": "O", "its_metals_(and_how_many_O_each_has)": "In at 2.13 Å (6 O), In at 2.13 Å (5 O), In at 2.41 Å (6 O)", "spin": 0.7, "is_the_defect's_own_atom": true}, {"atom": "O", "its_metals_(and_how_many_O_each_has)": "In at 2.00 Å (4 O), In at 2.16 Å (6 O), In at 2.16 Å (6 O)", "spin": 0.23, "from_the_first_Å": 2.26, "is_the_defect's_own_atom": false}], "from_the_chosen_site_Å": 5.14, "from_the_other_charges'_forms_Å": {"0": 2.1, "−2": 0.4}, "film's_change": {"furthest_move": "In by 0.90 Å", "move_over_0.5_Å": "2 In and 2 O", "bonds_broken": "4 In–O", "bonds_made": "2 In–O"}, "formation_energy_eV": {"HSE06, relaxed": 0.35}}}, {"charge": "−2", "starting_structures": "48", "it_is": "an oxide ion", "its_anions": [{"atom": "O", "its_metals_(and_how_many_O_each_has)": "In at 2.11 Å (5 O), In at 2.15 Å (6 O), In at 2.22 Å (6 O), In at 2.51 Å (6 O)", "Bader_charge_e": -1.28}], "from_the_chosen_site_Å": 5.49, "film's_change": {"furthest_move": "O by 0.80 Å", "move_over_0.5_Å": "3 O and 2 In", "bonds_broken": "4 In–O", "bonds_made": "3 In–O"}, "atoms_within_3.5_Å_xyz": "O 0.00 0.00 0.00; In -1.42 0.19 -1.55; In 0.69 -2.04 0.00; In 2.10 0.70 -0.12; In -0.09 0.45 2.47; O 1.93 -1.04 -1.41; O -1.94 -0.25 1.80; In -0.28 2.73 0.28; O 1.04 -1.32 2.20; O 1.09 2.29 -1.18; O -2.08 1.86 -0.40; O 1.54 1.67 1.75; O -1.88 -1.87 -1.51; Ga -3.25 0.62 0.80", "its_own_atoms'_wavenumbers_cm⁻¹": [513, 403, 386], "highest_filled_Kohn–Sham_level,_where_it's_over_the_valence_edge_and_lies_at_the_defect,_from_the_conduction_edge_eV": {"r²SCAN": -0.71, "HSE06": -1.69, "DD-PBE0": -2.42, "HISS": -2.61, "HSE06, relaxed": -1.78}, "formation_energy_eV": {"r²SCAN": -0.23, "HSE06": -0.4, "DD-PBE0": -1.06, "HISS": -1.47, "HSE06, relaxed": -0.5}, "of_which_the_images'_correction_in_r²SCAN_eV": 0.39, "to_add_for_a_free_energy_eV": {"against": "0.2 bar of O₂", "100 °C": 0.39}}], "between_the_charges'_forms_in_r²SCAN_Å": {"0 and −1": 2.2, "0 and −2": 2.5, "−1 and −2": 0.3}, "levels_from_the_conduction_edge_eV": {"(0/−2)": {"r²SCAN": -0.42, "HSE06": -0.56, "DD-PBE0": -0.88, "HISS": -1.0, "HSE06, relaxed": -0.6}, "(0/−1)": {"r²SCAN": -0.37, "HSE06": -0.3, "DD-PBE0": -0.63, "HISS": -0.73, "HSE06, relaxed": -0.34}, "(−1/−2)": {"r²SCAN": -0.48, "HSE06": -0.81, "DD-PBE0": -1.13, "HISS": -1.27, "HSE06, relaxed": -0.85}}, "those_levels_over_the_valence_edge_eV": {"(0/−2)": {"r²SCAN": 0.84, "HSE06": 1.71, "DD-PBE0": 2.12, "HISS": 2.22, "HSE06, relaxed": 1.74}, "(0/−1)": {"r²SCAN": 0.89, "HSE06": 1.96, "DD-PBE0": 2.38, "HISS": 2.49, "HSE06, relaxed": 1.99}, "(−1/−2)": {"r²SCAN": 0.78, "HSE06": 1.45, "DD-PBE0": 1.87, "HISS": 1.95, "HSE06, relaxed": 1.48}}, "correlation_energy_U,_the_second_electron's_level_less_the_first's_eV": {"r²SCAN": -0.11, "HSE06": -0.51, "DD-PBE0": -0.51, "HISS": -0.54, "HSE06, relaxed": -0.51}, "stablest_of_these_charges_at_the_conduction_edge,_before_any_hop": {"r²SCAN": "−2", "HSE06": "−2", "DD-PBE0": "−2", "HISS": "−2", "HSE06, relaxed": "−2"}, "those_methods_agree_on_it": true, "note_on_the_runs": "A run of rough relaxations has up to four, with the time of all and the steps of the longest.", "run_times": ["rough r²SCAN relaxations of a search, in our DFT code, 38 runs (180 to 181 atoms): 116 to 1,658 s each on 4 vCPUs (AMD EPYC, Intel Xeon).", "relaxations with a learned potential, and not DFT, 2 runs (181 atoms): 8 s each on one shared H100.", "r²SCAN relaxation and single point, in our DFT code, 5 runs (180 to 181 atoms): 247 to 571 s each on 8 vCPUs (AMD EPYC, Intel Xeon).", "single points in HSE06, DD-PBE0, HISS, with the search for lower states, in our DFT code, 3 runs (181 atoms): 64 to 120 s each on one H100.", "HSE06 relaxation and single point, in our DFT code, 4 runs (181 atoms): 28 to 59 s each on one H100.", "r²SCAN force constants by finite differences, in our DFT code, 3 runs (180 to 181 atoms): 293 to 426 s each on 8 vCPUs (AMD EPYC, Intel Xeon).", "the molecule O₂ in each method, in our DFT code (2 atoms): 43 s on one H200.", "rough r²SCAN relaxations of a search, in our DFT code (180 atoms): 10 s on one H200.", "r²SCAN relaxation and single point, in our DFT code (180 atoms): 19 s on one H200.", "single points in HSE06, DD-PBE0, HISS, with the search for lower states, in our DFT code (180 atoms): 48 s on one H200.", "HSE06 relaxation and single point, in our DFT code (180 atoms): 31 s on one H200.", "single points in r²SCAN, HSE06, DD-PBE0, HISS, with the search for lower states, in our DFT code (180 atoms): 139 s on one H200.", "single points in HSE06, with the search for lower states, in our DFT code (180 atoms): 42 s on one H200."]}